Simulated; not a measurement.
{"formula": "Ti2NiRh2", "space_group": "Cmc2_1", "property": "plasma frequency and Fermi velocity", "method": {"name": "r²SCAN", "program": "The DFT code and BoltzTraP2 26.3.1", "known_error": "In our tests on 28 metals, its plasma frequencies missed the measured ones by 13% in the median and were mostly too high, most of all in the magnets Fe and FeSn, at 1.7 and 2.6 times the measured."}, "notes": ["BoltzTraP2 interpolated the bands from 602 irreducible k-points. The sums over the Fermi surface are at 300 K, without spin–orbit coupling. The plasma frequency is Drude's, unscreened. All electrons are taken to have one mean free path λ, which isn't calculated. Correlations that make electrons heavier are left out."], "values": {"plasma_frequency_eV": 2.0, "rms_fermi_velocity_1e5_m_per_s": 2.03, "resistivity_times_mean_free_path_1e-16_ohm_m2": 27.1, "lowest_plasma_frequency_eV": 1.76, "highest_plasma_frequency_eV": 2.24, "resistivity_times_mean_free_path_along_best_axis_1e-16_ohm_m2": 21.2, "resistivity_times_mean_free_path_along_worst_axis_1e-16_ohm_m2": 34.2}, "structure": {"cell": {"a": 4.146, "b": 13.095, "c": 5.179}, "sites": [["Ti", "4a", 0, 0.0796, 0], ["Ti", "4a", 0, 0.293, 0.1834], ["Ni", "4a", 0, 0.1143, 0.4863], ["Rh", "4a", 0, 0.3163, 0.6742], ["Rh", "4a", 0, 0.4816, 0.2771]], "relaxed_in": "r²SCAN", "starting_structure": "a calculated one from the Alexandria database"}, "ground_state": {"method": "r²SCAN", "program": "dft", "energy_above_hull_meV_per_atom": 114, "magnetic_order": "none"}, "notes_on_the_results": {"notes": ["The plasma frequency is 2.24 eV along a, 1.98 along b and 1.76 along c, with a root mean square of 2.00. On their own k-mesh, these sums have 0.52 states per eV and atom at the Fermi level.", "The resistivity times λ is 21.2 × 10⁻¹⁶ Ω m² along a, 29.4 along b and 34.2 along c, with a harmonic mean of 27.1."]}, "run_times": {"this_property": ["r²SCAN single point with band energies (10 atoms, 320 k-points, bands at 102 k-points): 68 s on 4 vCPUs (Intel Xeon).", "r²SCAN single point with band energies, 4 runs (10 atoms, 320 k-points): from 25 s (bands at 320 k-points) to 51 s (bands at 602 k-points) on 16 vCPUs (Intel Xeon), summing to 2.3 min.", "BoltzTraP2, band interpolation and Boltzmann transport, 3 runs (10 atoms, 6 bands): from 5 s (261 irreducible k-points) to 7 s (602 irreducible k-points) on 4 vCPUs (AMD EPYC), summing to 18 s.", "Together these used 43 vCPU-minutes."]}}